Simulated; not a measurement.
{"formula": "NiPt2", "space_group": "P-3m1", "property": "optical response and colour of a metal", "method": {"name": "r²SCAN", "program": "dft", "known_error": "In our tests on 21 metals, its reflectance near 633 nm missed the measured one by 4 percentage points in the median, but by 19 to 28 in copper, TiN and AuAl₂, and in an earlier test by 38 in VN."}, "notes": ["The spectrum is that of independent particles, without local fields or spin–orbit coupling. The free electrons' damping isn't calculated, but taken as 0.1 eV. The transitions between bands are smeared by 0.1 eV, and their lifetimes, which would smooth peaks and dips, are left out.", "A reflectance is a flat surface's at normal incidence, and the colour is that of its mirror reflection in daylight. They and ε are means over polarisations. The film is free-standing and has that mean ε, and the sunlight is AM1.5G. The sphere is far smaller than the wavelength, and a value for a range is a mean over photon energy.", "These are the figures of the magnetic order that is given, and can change much with that order. The plasma energy and colour can be far off if the moments are false.", "The lowest plasmon is taken as the first energy at which ε₁ rises through zero with an ε₂ under 2, or under 5 if that zero is sharp.", "The remaining notes are on the crystal's structure and ground state.", "r²SCAN can give a metal moments that are too large, or that the real one lacks, and can choose the wrong order."], "values": {"unscreened_plasma_energy_of_free_electrons_eV": 6.85, "least_unscreened_plasma_energy_over_polarisations_eV": 2.91, "polarisation_of_plasmon_and_onset": "across c", "lowest_plasmon_eV": null, "interband_onset_eV": null, "reflectance_percent": {"450 nm": 66, "550 nm": 70, "633 nm": 71, "650 nm": 72}, "permittivity_at_633_nm": {"ε1": -16, "ε2": 25}, "interband_ε2": {"0.5 eV": 58, "0.75 eV": 72, "1 eV": 53, "1.25 eV": 49, "1.5 eV": 36, "2 eV": 24, "3 eV": 13, "5 eV": 5.0}, "plasmonic_quality_−ε1/ε2_at_633_nm": 0.63, "colour_CIELAB": {"L*": 87, "a*": 0, "b*": 3, "C*": 3}, "sunlight_absorbed_by_an_opaque_piece_percent": 25, "daylight_through_a_10_nm_film_percent": 17, "width_of_hyperbolic_range_eV": 0.09, "absorption_of_a_small_sphere_in_water_um2_per_um3": {"400 to 700 nm": 12, "700 to 1350 nm": 2.5}, "mean_interband_ε2_from_800_to_2500_nm": 55}, "structure": {"cell": {"a": 2.737, "c": 6.532}, "sites": [["Ni", "1a", 0, 0, 0], ["Pt", "2d", "1/3", "2/3", 0.3139]], "relaxed_in": "r²SCAN", "starting_structure": "a calculated one from the Alexandria database"}, "ground_state": {"method": "r²SCAN", "program": "dft", "energy_above_hull_meV_per_atom": 0, "magnetic_order": "antiferromagnetic"}, "notes_on_the_results": {"notes": ["The free electrons' plasma energy is 6.85 eV (8.1 across c and 2.9 along c). The plasmon is given for light polarised across c, where the crystal conducts best. That polarisation's ε₁ first rises through zero at 6.08 eV, but with an ε₂ of 3.9 that is too damped to count as a plasmon. With such a loss a zero counts only if its width is under a fifth of its energy, and this one's width is 4.79 eV. That polarisation has no plasmon up to 24 eV.", "Up to 8 eV, the mean ε₂ of the transitions between bands has a local peak of 76 at 0.8 eV. For light polarised across c, the ε₂ of the transitions between bands is already over 1 at 0.3 eV, the lowest energy that is looked at, so no onset is given.", "At 633 nm, depending on the polarisation, it reflects 72% across c and 70% along c, a contrast of 3 points by the unrounded values.", "The absorption of a small sphere of it in water has no strong, clear peak between 0.5 and 5 eV, but rises to 104 μm² per μm³ by 5 eV. The sphere's plasmon needs ε₁ near −3.5 and a small ε₂.", "From 0.59 eV to 0.68 eV the crystal is hyperbolic: ε₁ is negative for one polarisation and positive for another, and in both larger in size than ε₂. The loss matters least at 0.64 eV, where ε is −137 + 83i across c and 75 + 70i along c. Its lower end is set by the positive ε₁, and just beyond it ε is 64 + 64i along c. Its upper end is set by the positive ε₁, and just beyond it ε is 83 + 86i along c."]}, "run_times": {"this_property": ["r²SCAN single point with independent-particle optics (6 atoms, 972 k-points, 115 bands, k·p interpolation between the k-points, spin-polarised): 4.7 min on 4 vCPUs (Intel Xeon)."]}}